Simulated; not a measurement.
{"formula": "Ni2HfGa", "space_group": "Fm-3m", "property": "orbital make-up of the electronic states", "method": {"name": "r²SCAN, with Löwdin's projections of the states", "program": "our DFT code", "known_error": "In our tests on 61 crystals, our DFT code and VASP agreed within 0.05 eV on a centre and 1 point on a share nine times in ten, but another choice of orbitals often changes a share by 10 to 60% of itself, and typically moves a centre by 0.1 eV, or by 0.3 for an early metal's d and 0.7 for a metal's p."}, "notes": ["Our DFT code projects the states on free atoms' orbitals, made orthogonal by Löwdin's method, and our own script averages over energy, so counts and shares are approximate.", "A shell's centre is the mean energy of the middle 80% of its filled states, over all its element's atoms, and its marks are the means around their 10% and 90% points. Its count includes its share of the bonds, so a formally empty shell has one too.", "Energies are from the Fermi level, and states are counted down to −12 eV, or −17 for Hf 5d, Ga 4s and Ga 4p. A shell may have gaps between its marks, so its centre is a mean and needn't be a level. Weight in a distant band can pull a mark far out, and the centre too.", "Densities of states are of both spins, and are converged to about 5%, except beside narrow peaks and in dips. Those at the Fermi level are averaged over about 0.1 eV, so beside a steep edge they take in its tail.", "The rest of the states lies in shells that aren't named, such as most elements' outer s, or in no orbital, as between the atoms. Most metals' empty p shells aren't projected on, so their neighbours' counts and shares take in part of that weight.", "These states are calculated without spin–orbit coupling, which would split Hf 5d.", "The remaining notes are on the crystal's structure and ground state.", "A real form can lie above another if it is made at high pressure or temperature. DFT can also misrank two forms, as r²SCAN puts rutile above anatase, and hcp Co above bcc."], "values": {"filled_shells": {"Ni 3d": {"electrons_per_atom": 8.8, "centre_eV": -2.24, "lower_mark_eV": -3.5, "upper_mark_eV": -1.0}, "Hf 5d": {"electrons_per_atom": 3.2, "centre_eV": -3.13, "lower_mark_eV": -6.4, "upper_mark_eV": -0.8}, "Ga 4s": {"electrons_per_atom": 1.1, "centre_eV": -7.67, "lower_mark_eV": -9.3, "upper_mark_eV": -3.7}, "Ga 4p": {"electrons_per_atom": 2.7, "centre_eV": -3.62, "lower_mark_eV": -6.1, "upper_mark_eV": -0.8}}, "states_at_the_fermi_level_per_eV_per_atom": 0.68, "mean_states_per_eV_per_atom_in_ranges_from_the_fermi_level": {"−1.5 to 0 eV": 0.59, "−0.3 to 0 eV": 0.61, "0 to 0.3 eV": 0.66, "0 to 1.5 eV": 0.36}, "shares_at_the_fermi_level_percent": {"Ni 3d": 54, "Hf 5d": 26, "Ga 4p": 13, "Ga 4s": 1, "the rest": 6}, "states_at_the_fermi_level_per_eV_per_atom_of_its_element": {"Ni 3d": 0.73, "Hf 5d": 0.72, "Ga 4s": 0.024, "Ga 4p": 0.36}}, "structure": {"cell": {"a": 6.024}, "sites": [["Ni", "8c", 0.25, 0.25, 0.25], ["Hf", "4a", 0, 0, 0], ["Ga", "4b", 0.5, 0.5, 0.5]], "relaxed_in": "r²SCAN", "starting_structure": "a measured one from the Crystallography Open Database"}, "ground_state": {"method": "r²SCAN", "program": "our DFT code", "energy_above_hull_meV_per_atom": 56, "magnetic_order": "none"}, "notes_on_the_results": {"notes": ["Within 1.5 eV of the Fermi level the density of states, per eV and atom and averaged over about 0.1 eV, is highest (1.32) at −0.70 eV. It stays above half of that from −0.83 to −0.38 eV. Within 1.5 eV of the Fermi level it is lowest (0.11) at −1.10 eV.", "The remaining notes are on the crystal's structure and ground state.", "The crystal lies 56 meV per atom above another structure of this formula, one from Alexandria in space group P6_3/mmc."]}, "run_times": {"this_property": ["Our DFT code, r²SCAN single point with density of states (4 atoms, 10×10×10 k-mesh, 19×19×19 k-mesh for the density of states): 12 s on 4 vCPUs (AMD EPYC)."]}}